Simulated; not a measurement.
{"formula": "Co3In2S2", "space_group": "R-3m", "property": "magnetic moments under pressure", "method": {"name": "r²SCAN, from cells of slightly less and more volume with the shape and atoms relaxed, at 0 K", "program": "dft", "known_error": "In our tests of r²SCAN on three strongly magnetic metals, the net moment's fall with pressure was within 12% of the measured one in two of them, but three times too small in YFe₂, and in 29 crystals whose d ln m/d ln V was 1 or more, another meta-GGA found no magnetic order in half, and typically differed by a factor of two in the rest."}, "notes": ["The remaining notes are on the crystal's structure and ground state.", "r²SCAN can give a metal moments that are too large, or that the real one lacks, and can choose the wrong order.", "r²SCAN puts the magnetic metals Cr, Fe and Co too low in energy beside many of their compounds, so this crystal's energy above the hull may be too high."], "caution": "Some of these results are doubtful; see the notes after them.", "values": {"log_moment_slope_with_log_volume": 2.56, "hydrostatic_bulk_modulus_GPa": 87.4}, "structure": {"cell": {"a": 5.302, "c": 13.696}, "sites": [["Co", "9d", 0.5, 0, 0.5], ["In", "3a", 0, 0, 0], ["In", "3b", 0, 0, 0.5], ["S", "6c", 0, 0, 0.2779]], "relaxed_in": "r²SCAN", "starting_structure": "a measured one from the Crystallography Open Database"}, "ground_state": {"method": "r²SCAN", "program": "dft", "energy_above_hull_meV_per_atom": 74, "magnetic_order": "antiferromagnetic"}, "notes_on_the_results": {"notes": ["With 2% less and more volume (steps of 0.02 in ln V), and the shape and atoms relaxed, in the same magnetic order, the pressure changes by +1.85 and −1.64 GPa, which is a bulk modulus of 87.4 GPa. Each 1% of volume changes a by 0.30% and c by 0.39%.", "The integral of the spin density's size, which is 0.47 μB per atom, changes by −5.28% when squeezed and by +4.94% when stretched, so d ln m/d ln V is 2.56.", "Its elastic constants didn't settle whether the structure is mechanically stable, and these results are for it with its symmetry kept.", "The remaining notes are on the crystal's structure and ground state.", "In its magnetic order, a distortion strains the crystal by up to 0.6% and shifts atoms by up to 0.03 Å, which is averaged out in the structure that is given.", "The ground state's bands, in r²SCAN, touch or overlap only slightly, and that functional can close a real gap."]}, "run_times": {"this_property": ["r²SCAN relaxation in a fixed cell, 7 runs (14 atoms, 400 k-points, spin-polarised): from 30 s (1 step) to 2.6 min (3 steps) on 16 vCPUs (AMD EPYC), summing to 7.5 min."]}}